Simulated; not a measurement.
{"material": "amorphous Nb₅₄Ta₄₆ oxide", "family": "optical oxide films and glasses", "design": {"base": "Nb", "second": "Ta", "second_percent": 46, "third": null, "third_percent": 0, "fourth": null, "fourth_percent": 0}, "nominal_atomic_percent": {"Nb": 15.43, "O": 71.43, "Ta": 13.14}, "method": "One cell of this glass, which learned potentials quenched from the melt and DFT then relaxed. One cell's values scatter about the glass's. Springs kept the hot anions from pairing. So fast a quench leaves more disorder than a real glass has, and the composition may really crystallise or unmix. VASP then calculated the cells in r²SCAN+rVV10 at one k-point, without spin. A cell counts as relaxed if no force is over 0.15 eV/Å. A learned potential proposes how the ions follow a strain or a field, and directions in which it slides are pinned. That can leave one cell's modulus a fifth too high. The moduli are Voigt's averages, an upper bound. Neighbours are counted within 1.32 times the cation's usual distance to its three nearest anions, and their means are over the cations. The mean bond length averages each kind of bond's median. The formation energy is from the elements' crystals and molecules, whose runs had their own cutoff and k-meshes, with no correction. The electrons' responses are plain r²SCAN's. The spectrum is of independent electrons on a finer mesh, with the empty bands raised by HSE06's shift. Tauc's line is fitted where α is 30,000 to 200,000 per cm, and no gap is given where it ends well below the cells' lowest transitions. The index is at 633 nm, from ε∞ in a finite field, with that spectrum's dispersion.", "check_against_measurements": {"summary": "Against measurements on dense films and bulk glasses of oxides and oxynitrides, this method's mean error, and its root-mean-square error in a change, were: density 1% low and 5% (45 cases); Young's modulus 18% low and 21% (29 cases); index 1% high and 3% (34 cases); dielectric constant κ 3% low and 37% (76 cases); Tauc gap 13% low and 23% (31 cases, and 1 with no value). Over amorphous materials of all sorts, they were 1% high and 2% for 50 bond lengths, and 1% high and 13% for 53 coordination numbers. No formation energy or thermal conductivity was compared.", "properties": {"density": {"bar": "met", "least_change_taken_as_resolved": "12%"}, "Young's modulus": {"bar": "missed, with an error in a change of 21% (23% among films), against a bar of 11% and 64% for predicting no change", "least_change_taken_as_resolved": "26%"}, "refractive index": {"bar": "missed, with an error in a change of 4.1% among films, against a bar of 3.5% and 19% for predicting no change", "least_change_taken_as_resolved": "7%"}, "dielectric constant κ": {"bar": "missed, with an error in a change of 37% (45% among films), against a bar of 15% and 90% for predicting no change", "least_change_taken_as_resolved": "57%"}, "Tauc gap": {"bar": "missed, with an error in a change of 23%, against a bar of 9% and 39% for predicting no change", "least_change_taken_as_resolved": "26%"}, "mean bond length": {"bar": "missed, with an error in a change of 2.7% among films, against a bar of 2% and 22% for predicting no change", "least_change_taken_as_resolved": "4%"}, "mean coordination number": {"bar": "missed, with an error in a change of 13% (15% among films), against a bar of 10% and 69% for predicting no change", "least_change_taken_as_resolved": "17%"}}}, "atoms_in_the_cell": {"Nb": 15, "O": 70, "Ta": 13}, "density_g_per_cm3": 5.889, "youngs_modulus_gpa": 78.377, "mean_coordination": 5.75, "mean_bond_length_angstrom": 1.972, "formation_energy_ev_per_atom": -2.908, "static_dielectric_constant": 26.639, "refractive_index": 2.178, "tauc_gap_ev": 4.108, "bulk_modulus_gpa": 58.941, "shear_modulus_gpa": 30.655, "electronic_dielectric_constant": 4.503, "hse06_gap_between_levels_at_gamma_ev": 4.232, "failures": [], "structure_from_the_learned_potential": {"cubic_cell_side_angstrom": 11.228, "positions_angstrom": {"Nb": [[1.604, 5.871, 3.149], [9.408, 6.545, 2.555], [9.401, 5.69, 5.723], [6.82, 9.101, 0.861], [3.419, 9.216, 2.811], [6.038, 7.858, 5.24], [8.641, 1.792, 5.419], [3.288, 5.535, 6.021], [4.43, 2.202, 10.023], [0.066, 6.147, 10.893], [9.161, 3.661, 11.115], [9.589, 8.18, 8.439], [5.887, 5.691, 10.65], [3.076, 4.022, 1.128], [3.068, 5.241, 9.183]], "O": [[6.065, 1.546, 9.622], [3.821, 0.286, 10.6], [4.335, 8.884, 1.071], [6.86, 1.786, 5.969], [11.046, 4.828, 6.039], [8.937, 1.917, 10.388], [0.504, 2.729, 8.034], [8.367, 10.274, 0.42], [2.604, 9.031, 6.254], [7.105, 6.348, 5.836], [2.316, 4.49, 7.606], [4.261, 9.223, 8.781], [3.146, 4.784, 2.881], [2.365, 10.535, 1.386], [2.526, 3.827, 5.329], [1.441, 5.453, 1.124], [2.447, 4.015, 10.495], [6.702, 5.882, 8.783], [7.065, 3.295, 8.173], [3.017, 6.823, 7.553], [9.991, 2.932, 1.402], [7.869, 11.015, 8.953], [4.318, 6.542, 9.797], [8.477, 8.064, 1.668], [1.335, 1.231, 10.503], [4.732, 4.062, 9.47], [3.167, 1.843, 8.622], [11.159, 6.802, 2.963], [10.761, 11.074, 0.511], [4.574, 6.516, 5.081], [0.22, 1.045, 2.773], [7.44, 4.431, 11.025], [4.966, 4.639, 6.749], [5.914, 9.772, 10.45], [0.095, 10.11, 5.285], [6.329, 9.963, 2.248], [8.798, 2.586, 3.671], [8.822, 0.046, 4.864], [4.789, 8.751, 3.926], [1.672, 1.301, 6.292], [10.77, 2.383, 5.208], [1.836, 10.614, 7.847], [7.533, 8.833, 4.598], [4.348, 2.61, 0.615], [7.675, 8.441, 8.696], [2.009, 2.444, 1.604], [9.906, 9.361, 9.939], [11.095, 7.9, 0.675], [2.4, 7.74, 2.774], [5.902, 11.177, 7.48], [8.332, 4.163, 6.137], [1.882, 6.313, 4.957], [8.96, 1.547, 7.311], [2.686, 10.58, 4.045], [10.149, 9.579, 2.951], [10.779, 0.368, 8.848], [9.287, 6.548, 7.333], [8.723, 5.357, 3.732], [9.665, 5.517, 1.039], [4.672, 5.096, 0.747], [2.144, 9.068, 10.015], [5.737, 8.589, 6.852], [10.614, 4.379, 10.229], [9.678, 7.467, 4.782], [9.351, 9.268, 6.804], [9.982, 6.838, 9.771], [6.454, 7.186, 0.32], [0.428, 4.236, 3.391], [1.519, 6.36, 9.762], [0.378, 8.215, 7.933]], "Ta": [[1.264, 0.771, 1.122], [10.634, 2.689, 3.187], [9.433, 0.061, 10.02], [9.424, 9.394, 4.94], [0.982, 3.263, 6.271], [1.386, 1.141, 8.584], [6.723, 4.901, 7.229], [7.142, 1.428, 7.906], [10.013, 9.357, 1.14], [1.769, 10.652, 5.703], [2.171, 8.546, 8.087], [3.794, 9.722, 10.647], [6.195, 9.617, 8.468]]}}, "structure_relaxed_by_dft": {"cubic_cell_side_angstrom": 11.112, "positions_angstrom": {"Nb": [[1.484, 6.007, 3.245], [9.287, 6.441, 2.318], [9.378, 5.674, 5.617], [6.704, 9.019, 0.866], [3.403, 9.235, 2.778], [6.093, 7.727, 4.992], [8.493, 2.025, 5.362], [3.455, 5.405, 5.883], [4.318, 2.059, 9.972], [0.303, 5.903, 10.592], [9.085, 3.53, 10.989], [9.434, 7.973, 8.29], [5.829, 5.559, 10.776], [2.812, 4.101, 1.148], [3.193, 5.267, 8.987]], "O": [[6.043, 1.586, 9.633], [3.847, 0.151, 10.371], [4.349, 8.792, 1.061], [6.736, 1.822, 5.935], [10.997, 4.801, 6.073], [8.788, 1.857, 10.101], [0.455, 2.677, 7.959], [8.31, 10.204, 0.379], [2.531, 8.818, 6.165], [7.047, 6.259, 5.736], [2.291, 4.42, 7.512], [4.215, 8.983, 8.596], [2.911, 4.765, 2.923], [2.42, 10.557, 1.417], [2.685, 3.72, 5.277], [1.379, 5.637, 1.185], [2.134, 4.416, 10.38], [6.708, 5.821, 9.035], [7.036, 3.332, 8.139], [3.137, 6.719, 7.439], [9.863, 2.697, 1.309], [7.755, 10.826, 8.776], [4.304, 6.547, 9.899], [8.405, 7.982, 1.477], [1.398, 1.316, 10.392], [4.593, 3.995, 9.571], [3.164, 1.882, 8.516], [10.886, 6.887, 3.05], [10.73, 10.926, 0.415], [4.66, 6.263, 4.791], [0.224, 0.859, 2.793], [7.34, 4.27, 0.03], [5.03, 4.927, 7.034], [5.889, 9.547, 10.27], [0.13, 10.029, 5.212], [6.301, 10.036, 2.181], [8.853, 2.64, 3.581], [8.73, 0.133, 4.828], [4.808, 8.6, 3.772], [1.722, 1.276, 6.316], [10.813, 2.382, 5.086], [1.878, 10.427, 7.773], [7.64, 8.569, 4.309], [3.727, 2.436, 0.628], [7.527, 8.248, 8.516], [1.425, 2.697, 1.717], [9.726, 9.156, 9.746], [10.963, 7.712, 0.609], [2.258, 7.849, 2.793], [5.724, 0.04, 7.464], [8.262, 4.012, 5.975], [1.914, 6.291, 5.022], [8.863, 1.544, 7.21], [2.829, 10.566, 4.073], [10.033, 9.423, 2.904], [10.722, 0.268, 8.776], [8.814, 6.12, 7.414], [8.55, 5.522, 3.694], [9.661, 5.324, 0.929], [4.529, 4.885, 0.913], [2.056, 8.993, 9.907], [5.755, 8.622, 6.527], [10.58, 4.208, 10.063], [9.81, 7.406, 5.218], [9.127, 9.271, 6.771], [10.048, 6.662, 9.562], [6.321, 7.014, 0.665], [0.258, 4.414, 3.404], [1.591, 6.585, 9.364], [0.255, 8.09, 7.679]], "Ta": [[1.211, 0.82, 1.114], [10.72, 2.655, 3.112], [9.278, 11.108, 9.892], [9.35, 9.468, 4.915], [1.064, 3.267, 6.254], [1.356, 1.091, 8.472], [6.924, 5.034, 7.354], [7.058, 1.44, 7.86], [9.974, 9.21, 1.082], [1.822, 10.503, 5.688], [2.055, 8.309, 8.017], [3.777, 9.467, 10.458], [6.099, 9.483, 8.257]]}}, "run_times": ["melt and quench on the learned potential PET-MAD-S 1.6 (with VASP's single points, to correct its pressure), 6 runs (98 atoms): 6,419 to 8,596 s each on 4 vCPUs (AMD EPYC).", "r²SCAN+rVV10 relaxation in VASP, 6 runs (98 atoms): 441 to 1,581 s each on 16 vCPUs (AMD EPYC).", "r²SCAN response to a field in VASP, 4 runs (98 atoms): 1,328 to 3,802 s each on 16 vCPUs (AMD EPYC, Intel Xeon).", "r²SCAN response to a field in VASP (again, by damped steps, as the Born charges had missed their sum rule), 2 runs (98 atoms): 6,136 to 6,689 s each on 16 vCPUs (AMD EPYC).", "r²SCAN+rVV10 force constants in VASP, 4 runs (98 atoms): 572 to 1,196 s each on 16 vCPUs (AMD EPYC, Intel Xeon).", "r²SCAN+rVV10 elastic constants in VASP, 6 runs (98 atoms): 820 to 1,947 s each on 16 vCPUs (AMD EPYC, Intel Xeon).", "HSE06 levels in VASP, 4 runs (98 atoms): 222 to 351 s each on 16 vCPUs (AMD EPYC, Intel Xeon).", "r²SCAN optical spectrum in VASP, 4 runs (98 atoms): 706 to 1,105 s each on 16 vCPUs (AMD EPYC, Intel Xeon)."]}